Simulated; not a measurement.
{"series": "Ions by the loss of L from NiL (L neutral), in the gas", "what_changes": "the ligand L", "about": "These values are gathered from the members' own records, and the series may have further members that aren't given here. A pair of members is compared in the methods that have both. The methods disagree on it if two put it in opposite orders, each by more than any stated margin, and it's otherwise too close to tell if one is within that margin. Signs are counted likewise. A percentage is null where the mean size is within the margin. Agreement between methods doesn't show that they're right.", "quantities": [{"quantity": "the threshold at 0 K of dissociative ionisation, in eV", "methods_and_checks": ["A threshold is the least energy that an electron has to bring for the parts at rest, with no barrier or resonance calculated, and a negative one means that the step gives out energy. Single points in PySCF, in a triple-zeta basis with diffuse functions (quadruple zeta for CCSD(T)), on ωB97X-D3(BJ) structures, with a shared spin–orbit shift and, unless the value is vertical, zero-point energy. A member may never have been made. Each ion has the lowest form that any start reached. Other isomers weren't searched for, and may lie lower. The check that follows covers only the members that are marked as within it. On 16 measured thresholds of dissociative ionisation (of halomethanes, three hydrides and three carbonyls), ωB97M-V is off by a mean of 0.25 eV (2.1%), which passes the limit of 3% that was set beforehand, as do its trends."], "members": [{"member": "e⁻ + Ni(C2H4) → Ni⁺ + C2H4 + 2 e⁻ (L = C2H4, ethylene)", "note": "ωB97M-V is 0.66 eV from CCSD(T) for this value, so the main value is unsure. CCSD(T) is unsure, since its triples move it by 0.99 eV for this value.", "ωB97M-V": 8.56, "PBE0-D3(BJ)": 8.86, "r²SCAN-D4": 9.83, "B2GP-PLYP-D3(BJ)": 9.63, "CCSD(T)": 9.22}, {"member": "e⁻ + Ni(CO) → Ni⁺ + CO + 2 e⁻ (L = CO, carbonyl)", "note": "ωB97M-V is 0.81 eV from CCSD(T) for this value, so the main value is unsure. CCSD(T) is unsure, since its triples move it by 1.34 eV for this value.", "ωB97M-V": 8.79, "PBE0-D3(BJ)": 9.22, "r²SCAN-D4": 10.31, "B2GP-PLYP-D3(BJ)": 10.46, "CCSD(T)": 9.6}, {"member": "e⁻ + Ni(N2) → Ni⁺ + N2 + 2 e⁻ (L = N2, dinitrogen)", "note": "ωB97M-V is 0.79 eV from CCSD(T) for this value, so the main value is unsure. CCSD(T) is unsure, since its triples move it by 1.27 eV for this value.", "ωB97M-V": 7.73, "PBE0-D3(BJ)": 8.12, "r²SCAN-D4": 9.17, "B2GP-PLYP-D3(BJ)": 9.12, "CCSD(T)": 8.53}, {"member": "e⁻ + Ni(CNMe) → Ni⁺ + CNMe + 2 e⁻ (L = CNMe, methyl isocyanide)", "note": "ωB97M-V is 0.85 eV from CCSD(T) for this value, so the main value is unsure. CCSD(T) is unsure, since its triples move it by 1.30 eV for this value.", "ωB97M-V": 8.73, "PBE0-D3(BJ)": 9.15, "r²SCAN-D4": 10.2, "B2GP-PLYP-D3(BJ)": 10.26, "CCSD(T)": 9.59}, {"member": "e⁻ + Ni(PF3) → Ni⁺ + PF3 + 2 e⁻ (L = PF3, trifluorophosphine)", "note": "ωB97M-V is 0.74 eV from CCSD(T) for this value, so the main value is unsure. CCSD(T) is unsure, since its triples move it by 1.17 eV for this value.", "ωB97M-V": 8.64, "PBE0-D3(BJ)": 8.92, "r²SCAN-D4": 9.92, "B2GP-PLYP-D3(BJ)": 10.09, "CCSD(T)": 9.38}, {"member": "e⁻ + Ni(PH3) → Ni⁺ + PH3 + 2 e⁻ (L = PH3, phosphine)", "note": "ωB97M-V is 0.64 eV from CCSD(T) for this value, so the main value is unsure. CCSD(T) is unsure, since its triples move it by 1.19 eV for this value.", "ωB97M-V": 8.26, "PBE0-D3(BJ)": 8.54, "r²SCAN-D4": 9.48, "B2GP-PLYP-D3(BJ)": 9.68, "CCSD(T)": 8.9}, {"member": "e⁻ + Ni(PMe3) → Ni⁺ + PMe3 + 2 e⁻ (L = PMe3, trimethylphosphine)", "note": "ωB97M-V is 0.78 eV from CCSD(T) for this value, so the main value is unsure. CCSD(T) is unsure, since its triples move it by 1.21 eV for this value. Its own record has more doubts.", "ωB97M-V": 8.59, "PBE0-D3(BJ)": 8.89, "r²SCAN-D4": 9.86, "B2GP-PLYP-D3(BJ)": 10.0, "CCSD(T)": 9.37}, {"member": "e⁻ + Ni(NH3) → Ni⁺ + NH3 + 2 e⁻ (L = NH3, ammine)", "note": "The methods disagree on the spin of Ni(NH3): the triplet is lower in r²SCAN-D4, by up to 0.10 eV. The relaxed Ni(NH3) is taken as the singlet in every method. In ωB97M-V, Ni(NH3) is a mixture of spins (⟨S²⟩ is 0.83, against 0.00 for a pure singlet), and no energy is corrected for that.", "ωB97M-V": 8.21, "PBE0-D3(BJ)": 8.51, "r²SCAN-D4": 8.97, "B2GP-PLYP-D3(BJ)": 8.31, "CCSD(T)": 8.39}], "agreement": {"margin": 0.05, "all methods": {"on_each_member's_sign": {"agree": 8, "disagree": 0}, "on_each_pair's_order": {"agree": 22, "disagree": 1, "too_close_to_tell": 5}}, "PBE0-D3(BJ) against ωB97M-V": {"on_each_member's_sign": {"agree": 8, "disagree": 0}, "on_each_pair's_order": {"agree": 25, "disagree": 0, "too_close_to_tell": 3}, "mean_difference": 0.337, "mean_absolute_difference_as_percent_of_the_mean_size": 4.0, "mean_absolute_difference_in_changes_between_members_as_percent_of_their_mean_size": 18.1}, "r²SCAN-D4 against ωB97M-V": {"on_each_member's_sign": {"agree": 8, "disagree": 0}, "on_each_pair's_order": {"agree": 24, "disagree": 1, "too_close_to_tell": 3}, "mean_difference": 1.28, "mean_absolute_difference_as_percent_of_the_mean_size": 15.2, "mean_absolute_difference_in_changes_between_members_as_percent_of_their_mean_size": 63.4}, "B2GP-PLYP-D3(BJ) against ωB97M-V": {"on_each_member's_sign": {"agree": 8, "disagree": 0}, "on_each_pair's_order": {"agree": 23, "disagree": 1, "too_close_to_tell": 4}, "mean_difference": 1.25, "mean_absolute_difference_as_percent_of_the_mean_size": 14.9, "mean_absolute_difference_in_changes_between_members_as_percent_of_their_mean_size": 120.5}, "CCSD(T) against ωB97M-V": {"on_each_member's_sign": {"agree": 8, "disagree": 0}, "on_each_pair's_order": {"agree": 23, "disagree": 1, "too_close_to_tell": 4}, "mean_difference": 0.684, "mean_absolute_difference_as_percent_of_the_mean_size": 8.1, "mean_absolute_difference_in_changes_between_members_as_percent_of_their_mean_size": 54.2}}}, {"quantity": "the threshold at 0 K of dissociative attachment, with the electron on what remains, in eV", "methods_and_checks": ["A threshold is the least energy that an electron has to bring for the parts at rest, with no barrier or resonance calculated, and a negative one means that the step gives out energy. Single points in PySCF, in a triple-zeta basis with diffuse functions (quadruple zeta for CCSD(T)), on ωB97X-D3(BJ) structures, with a shared spin–orbit shift and, unless the value is vertical, zero-point energy. A member may never have been made. Each ion has the lowest form that any start reached. Other isomers weren't searched for, and may lie lower. Thresholds of attachment aren't checked against measurements."], "members": [{"member": "e⁻ + Ni(C2H4) → Ni⁻ + C2H4 (L = C2H4, ethylene)", "note": "ωB97M-V is 0.45 eV from CCSD(T) for this value, so the main value is unsure.", "ωB97M-V": 0.0, "PBE0-D3(BJ)": 0.03, "r²SCAN-D4": 0.57, "B2GP-PLYP-D3(BJ)": 0.98, "CCSD(T)": 0.45}, {"member": "e⁻ + Ni(CO) → Ni⁻ + CO (L = CO, carbonyl)", "note": "ωB97M-V is 0.60 eV from CCSD(T) for this value, so the main value is unsure. CCSD(T) is unsure, since its triples move it by 0.89 eV for this value. Its own record has more doubts.", "ωB97M-V": 0.23, "PBE0-D3(BJ)": 0.39, "r²SCAN-D4": 1.05, "B2GP-PLYP-D3(BJ)": 1.81, "CCSD(T)": 0.83}, {"member": "e⁻ + Ni(N2) → Ni⁻ + N2 (L = N2, dinitrogen)", "note": "ωB97M-V is 0.59 eV from CCSD(T) for this value, so the main value is unsure. CCSD(T) is unsure, since its triples move it by 0.82 eV for this value.", "ωB97M-V": -0.83, "PBE0-D3(BJ)": -0.71, "r²SCAN-D4": -0.09, "B2GP-PLYP-D3(BJ)": 0.48, "CCSD(T)": -0.24}, {"member": "e⁻ + Ni(CNMe) → Ni⁻ + CNMe (L = CNMe, methyl isocyanide)", "note": "ωB97M-V is 0.65 eV from CCSD(T) for this value, so the main value is unsure. CCSD(T) is unsure, since its triples move it by 0.85 eV for this value. Its own record has more doubts.", "ωB97M-V": 0.17, "PBE0-D3(BJ)": 0.32, "r²SCAN-D4": 0.95, "B2GP-PLYP-D3(BJ)": 1.61, "CCSD(T)": 0.82}, {"member": "e⁻ + Ni(PF3) → Ni⁻ + PF3 (L = PF3, trifluorophosphine)", "note": "ωB97M-V is 0.53 eV from CCSD(T) for this value, so the main value is unsure. CCSD(T) is unsure, since its triples move it by 0.72 eV for this value. Its own record has more doubts.", "ωB97M-V": 0.08, "PBE0-D3(BJ)": 0.09, "r²SCAN-D4": 0.66, "B2GP-PLYP-D3(BJ)": 1.45, "CCSD(T)": 0.61}, {"member": "e⁻ + Ni(PH3) → Ni⁻ + PH3 (L = PH3, phosphine)", "note": "ωB97M-V is 0.44 eV from CCSD(T) for this value, so the main value is unsure. CCSD(T) is unsure, since its triples move it by 0.74 eV for this value. Its own record has more doubts.", "ωB97M-V": -0.31, "PBE0-D3(BJ)": -0.29, "r²SCAN-D4": 0.22, "B2GP-PLYP-D3(BJ)": 1.04, "CCSD(T)": 0.13}, {"member": "e⁻ + Ni(PMe3) → Ni⁻ + PMe3 (L = PMe3, trimethylphosphine)", "note": "ωB97M-V is 0.58 eV from CCSD(T) for this value, so the main value is unsure. CCSD(T) is unsure, since its triples move it by 0.76 eV for this value. Its own record has more doubts.", "ωB97M-V": 0.02, "PBE0-D3(BJ)": 0.05, "r²SCAN-D4": 0.6, "B2GP-PLYP-D3(BJ)": 1.35, "CCSD(T)": 0.6}, {"member": "e⁻ + Ni(NH3) → Ni⁻ + NH3 (L = NH3, ammine)", "note": "The methods disagree on the spin of Ni(NH3): the triplet is lower in r²SCAN-D4, by up to 0.10 eV. The relaxed Ni(NH3) is taken as the singlet in every method. In ωB97M-V, Ni(NH3) is a mixture of spins (⟨S²⟩ is 0.83, against 0.00 for a pure singlet), and no energy is corrected for that.", "ωB97M-V": -0.35, "PBE0-D3(BJ)": -0.32, "r²SCAN-D4": -0.29, "B2GP-PLYP-D3(BJ)": -0.33, "CCSD(T)": -0.38}], "agreement": {"margin": 0.05, "all methods": {"on_each_member's_sign": {"agree": 4, "disagree": 2, "too_close_to_tell": 2}, "on_each_pair's_order": {"agree": 22, "disagree": 2, "too_close_to_tell": 4}}, "PBE0-D3(BJ) against ωB97M-V": {"on_each_member's_sign": {"agree": 6, "disagree": 0, "too_close_to_tell": 2}, "on_each_pair's_order": {"agree": 25, "disagree": 0, "too_close_to_tell": 3}, "mean_difference": 0.0687, "mean_absolute_difference_as_percent_of_the_mean_size": 27.6, "mean_absolute_difference_in_changes_between_members_as_percent_of_their_mean_size": 17.6}, "r²SCAN-D4 against ωB97M-V": {"on_each_member's_sign": {"agree": 5, "disagree": 1, "too_close_to_tell": 2}, "on_each_pair's_order": {"agree": 25, "disagree": 1, "too_close_to_tell": 2}, "mean_difference": 0.583, "mean_absolute_difference_as_percent_of_the_mean_size": 234.2, "mean_absolute_difference_in_changes_between_members_as_percent_of_their_mean_size": 63.2}, "B2GP-PLYP-D3(BJ) against ωB97M-V": {"on_each_member's_sign": {"agree": 4, "disagree": 2, "too_close_to_tell": 2}, "on_each_pair's_order": {"agree": 24, "disagree": 2, "too_close_to_tell": 2}, "mean_difference": 1.17, "mean_absolute_difference_as_percent_of_the_mean_size": 471.4, "mean_absolute_difference_in_changes_between_members_as_percent_of_their_mean_size": 119.7}, "CCSD(T) against ωB97M-V": {"on_each_member's_sign": {"agree": 5, "disagree": 1, "too_close_to_tell": 2}, "on_each_pair's_order": {"agree": 23, "disagree": 1, "too_close_to_tell": 4}, "mean_difference": 0.476, "mean_absolute_difference_as_percent_of_the_mean_size": 194.5, "mean_absolute_difference_in_changes_between_members_as_percent_of_their_mean_size": 53.8}}}, {"quantity": "the threshold at 0 K of dissociative attachment, with the electron on what is lost, in eV", "methods_and_checks": ["A threshold is the least energy that an electron has to bring for the parts at rest, with no barrier or resonance calculated, and a negative one means that the step gives out energy. Single points in PySCF, in a triple-zeta basis with diffuse functions (quadruple zeta for CCSD(T)), on ωB97X-D3(BJ) structures, with a shared spin–orbit shift and, unless the value is vertical, zero-point energy. A member may never have been made. Each ion has the lowest form that any start reached. Other isomers weren't searched for, and may lie lower. Thresholds of attachment aren't checked against measurements."], "members": [{"member": "e⁻ + Ni(CNMe) → Ni + CNMe⁻ (as loosely held pieces) (L = CNMe, methyl isocyanide)", "note": "CNMe⁻ has 1 stretched or broken N–C bond (3.40 Å). Without the long bond, its pieces are CN (Hirshfeld charge -0.92) and CH3 (Hirshfeld charge -0.08). So this value isn't comparable with an intact ion's. ωB97M-V is 0.69 eV from CCSD(T) for this value, so the main value is unsure. CCSD(T) is unsure, since its triples move it by 1.08 eV for this value. Its own record has more doubts.", "ωB97M-V": 1.46, "PBE0-D3(BJ)": 1.64, "r²SCAN-D4": 2.02, "B2GP-PLYP-D3(BJ)": 2.78, "CCSD(T)": 2.16}, {"member": "e⁻ + Ni(PF3) → Ni + PF3⁻ (L = PF3, trifluorophosphine)", "note": "ωB97M-V is 0.73 eV from CCSD(T) for this value, so the main value is unsure. CCSD(T) is unsure, since its triples move it by 0.84 eV for this value. Its own record has more doubts.", "ωB97M-V": 1.5, "PBE0-D3(BJ)": 1.3, "r²SCAN-D4": 1.81, "B2GP-PLYP-D3(BJ)": 2.78, "CCSD(T)": 2.23}], "agreement": {"margin": 0.05, "all methods": {"on_each_member's_sign": {"agree": 2, "disagree": 0}, "on_each_pair's_order": {"agree": 0, "disagree": 1}}, "PBE0-D3(BJ) against ωB97M-V": {"on_each_member's_sign": {"agree": 2, "disagree": 0}, "on_each_pair's_order": {"agree": 0, "disagree": 0, "too_close_to_tell": 1}, "mean_difference": -0.01, "mean_absolute_difference_as_percent_of_the_mean_size": 12.8, "mean_absolute_difference_in_changes_between_members_as_percent_of_their_mean_size": null}, "r²SCAN-D4 against ωB97M-V": {"on_each_member's_sign": {"agree": 2, "disagree": 0}, "on_each_pair's_order": {"agree": 0, "disagree": 0, "too_close_to_tell": 1}, "mean_difference": 0.435, "mean_absolute_difference_as_percent_of_the_mean_size": 29.4, "mean_absolute_difference_in_changes_between_members_as_percent_of_their_mean_size": null}, "B2GP-PLYP-D3(BJ) against ωB97M-V": {"on_each_member's_sign": {"agree": 2, "disagree": 0}, "on_each_pair's_order": {"agree": 0, "disagree": 0, "too_close_to_tell": 1}, "mean_difference": 1.3, "mean_absolute_difference_as_percent_of_the_mean_size": 87.8, "mean_absolute_difference_in_changes_between_members_as_percent_of_their_mean_size": null}, "CCSD(T) against ωB97M-V": {"on_each_member's_sign": {"agree": 2, "disagree": 0}, "on_each_pair's_order": {"agree": 0, "disagree": 0, "too_close_to_tell": 1}, "mean_difference": 0.715, "mean_absolute_difference_as_percent_of_the_mean_size": 48.3, "mean_absolute_difference_in_changes_between_members_as_percent_of_their_mean_size": null}}}]}